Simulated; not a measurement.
{"formula": "Ag2F", "space_group": "P-3m1", "property": "plasma frequency and Fermi velocity", "method": {"name": "r²SCAN", "program": "The DFT code and BoltzTraP2 26.3.1", "known_error": "In our tests on 28 metals, its plasma frequencies missed the measured ones by 13% in the median and were mostly too high, most of all in the magnets Fe and FeSn, at 1.7 and 2.6 times the measured."}, "notes": ["BoltzTraP2 interpolated the bands from 564 irreducible k-points. The sums over the Fermi surface are at 300 K, without spin–orbit coupling. The plasma frequency is Drude's, unscreened. All electrons are taken to have one mean free path λ, which isn't calculated. Correlations that make electrons heavier are left out."], "values": {"plasma_frequency_eV": 4.78, "rms_fermi_velocity_1e5_m_per_s": 10.8, "resistivity_times_mean_free_path_1e-16_ohm_m2": 23.5, "lowest_plasma_frequency_eV": 2.27, "highest_plasma_frequency_eV": 5.63, "resistivity_times_mean_free_path_along_best_axis_1e-16_ohm_m2": 17.0, "resistivity_times_mean_free_path_along_worst_axis_1e-16_ohm_m2": 101}, "structure": {"cell": {"a": 2.995, "c": 5.723}, "sites": [["Ag", "2d", "1/3", "2/3", 0.3068], ["F", "1a", 0, 0, 0]], "relaxed_in": "r²SCAN", "starting_structure": "a measured one from the Crystallography Open Database"}, "ground_state": {"method": "r²SCAN", "program": "dft", "energy_above_hull_meV_per_atom": 0, "magnetic_order": "none"}, "notes_on_the_results": {"notes": ["The plasma frequency is 5.63 eV in the ab plane and 2.27 along c, with a root mean square of 4.78.", "The resistivity times λ is 17.0 × 10⁻¹⁶ Ω m² in the ab plane and 101 along c, with a harmonic mean of 23.5."]}, "run_times": {"this_property": ["r²SCAN single point with band energies, 3 runs (3 atoms, 1,125 k-points): from 5 s (bands at 320 k-points) to 11 s (bands at 564 k-points) on 4 vCPUs, summing to 22 s.", "BoltzTraP2, band interpolation and Boltzmann transport, 2 runs (3 atoms, 2 bands): 7 s (564 irreducible k-points) and 8 s (198 irreducible k-points) on 4 vCPUs (Intel Xeon).", "Together these used 2.5 vCPU-minutes."]}}